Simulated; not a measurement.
{"formula": "Sr6Sn2N", "space_group": "Fm-3m", "property": "orbital make-up of the electronic states", "method": {"name": "r²SCAN, with Löwdin's projections of the states", "program": "our DFT code", "known_error": "In our tests on 61 crystals, our DFT code and VASP agreed within 0.05 eV on a centre and 1 point on a share nine times in ten, but another choice of orbitals often changes a share by 10 to 60% of itself, and typically moves a centre by 0.1 eV, or by 0.3 for an early metal's d and 0.7 for a metal's p."}, "notes": ["Our DFT code projects the states on free atoms' orbitals, made orthogonal by Löwdin's method, and our own script averages over energy, so counts and shares are approximate.", "A shell's centre is the mean energy of the middle 80% of its filled states, over all its element's atoms, and its marks are the means around their 10% and 90% points. Its count includes its share of the bonds, so a formally empty shell has one too.", "What a shell has below the lowest energy that is counted, as in the 2s bands of N, O and F, is left out, so its count can be short.", "Energies are from the valence-band top, and states are counted down to −12 eV, or −17 for Sn 5s. A shell may have gaps between its marks, so its centre is a mean and needn't be a level. Weight in a distant band can pull a mark far out, and the centre too.", "The shares of the highest filled and the lowest empty state are means over any states that are degenerate with them. Those within 0.3 eV can differ, since a flatter band nearby can outweigh that state.", "The rest of the states lies in shells that aren't named, such as most elements' outer s, or in no orbital, as between the atoms. Most metals' empty p shells aren't projected on, so their neighbours' counts and shares take in part of that weight.", "The empty d shell of Sr is projected on for the shares, and not for the counts.", "The d shell of Sr is wide enough to take in part of the neighbours' states, so its weight in the filled states can be too high.", "These states are calculated without spin–orbit coupling, which would split Sn 5p.", "The remaining notes are on the crystal's structure and ground state.", "r²SCAN can choose the wrong magnetic order, or give one to a crystal that really has none."], "structure": {"cell": {"a": 10.568}, "sites": [["Sr", "24e", 0.2391, 0, 0], ["Sn", "8c", 0.25, 0.25, 0.25], ["N", "4a", 0, 0, 0]], "relaxed_in": "r²SCAN", "starting_structure": "a calculated one from the Alexandria database"}, "values": {"filled_shells": {"Sn 5s": {"electrons_per_atom": 1.7, "centre_eV": -6.51, "lower_mark_eV": -6.8, "upper_mark_eV": -5.6}, "Sn 5p": {"electrons_per_atom": 4.4, "centre_eV": -1.1, "lower_mark_eV": -2.0, "upper_mark_eV": -0.5}, "N 2p": {"electrons_per_atom": 4.9, "centre_eV": -2.5, "lower_mark_eV": -2.9, "upper_mark_eV": -1.6}}, "shares_within_0.3_eV_of_the_valence_band_top_percent": {"Sn 5p": 69, "Sr 4d": 24, "N 2p": 1, "the rest": 6}, "shares_within_0.3_eV_of_the_conduction_band_bottom_percent": {"Sr 4d": 56, "N 2p": 4, "Sn 5p": 4, "Sn 5s": 1, "the rest": 34}, "shares_of_the_highest_filled_state_percent": {"Sn 5p": 86, "Sr 4d": 6, "N 2p": 2, "the rest": 7}, "shares_of_the_lowest_empty_state_percent": {"Sr 4d": 91, "the rest": 9}}, "ground_state": {"method": "r²SCAN", "program": "our DFT code", "energy_above_hull_meV_per_atom": 0, "magnetic_order": "antiferromagnetic"}, "notes_on_the_results": {"notes": ["The remaining notes are on the crystal's structure and ground state.", "Each spin is spread over several atoms or lies between them. The spin density's absolute value adds up to 0.96 μB per formula unit, and the moments within atomic spheres, without their signs, to 0.12. The state that counts as parallel spins has a net moment of 1.00 μB per formula unit."]}, "run_times": {"this_property": ["Our DFT code, r²SCAN single point with density of states, 2 runs (18 atoms, 5×5×5 k-mesh, 9×9×9 k-mesh for the density of states, spin-polarised): 1.8 to 2.4 min each on 16 vCPUs (Intel Xeon).", "Of these, the runs added for the analysis of the shells (methods run: r²SCAN) used 38 vCPU-minutes.", "Of these, the runs added for the analysis of the band edges (methods run: r²SCAN) used 29 vCPU-minutes.", "A calculation may also rest on runs that weren't added for it."]}}